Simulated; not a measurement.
{"step": "Si2H6* → SiH3SiH2* + H*", "covered_by": "F*, 21 in the cell, or 15.4 a nm²", "face": "C54-TiSi₂(111)", "about": "Part of a network of reactions for the thermal atomic layer deposition of TiSi2 on itself. The slab was cut from the crystal at rev-vdW-DF2's lattice (a = 4.805, b = 8.267, c = 8.541 Å), and is 6.9 Å thick, with its lowest 42% of atoms held and Si outermost. In rev-vdW-DF2 it had the lowest surface energy of 26 endings of 9 low-index faces that aren't polar, each in its smallest cell, at chemical potentials midway between those of the film's equilibria with its two neighbouring solids. In rev-vdW-DF2's tests of this slab with Cl, CO and an adatom, a finer k-mesh than the energies' moved an energy of adsorption by up to 0.01 eV (1.1%), a wider cell (where the site was the same) by 0.006 eV (0.5%), and more held layers by 0.04 eV (3.5%), where the percentages are of those energies' mean size. The film is taken to be this form of the crystal, though it may grow in another, or be amorphous.", "method": "Plane-wave PAW DFT in our DFT code. rev-vdW-DF2 made the structures and vibrations, from starts that learned potentials proposed, and r²SCAN+rVV10, optB88-vdW and RPBE are single points on those structures. optB88-vdW is close kin to rev-vdW-DF2, so their agreement shows little. RPBE has no dispersion, so it binds large fragments too weakly, to the slab and to each other. A star marks what is adsorbed. Energies are electronic, with no zero-point energy unless they say so. PET-MAD ran with D3 dispersion. The slab is Ti24Si48, with its lowest 30 atoms held, in a cell of 1.36 nm² by 25 Å, with a dipole correction. Its k-mesh is 2×2 shifted for structures and 3×3 for energies, which are extrapolated from a Gaussian smearing of 0.2 eV. Each energy had a search for lower electronic states. rev-vdW-DF2's also tested for a magnet, and the other methods have spin only where it found one. In a bond or a structure the slab's atoms are marked (s) and the layer's (l), and z is from the slab's highest atom under the layer alone. Atoms count as bonded within 1.22 times the sum of their covalent radii plus 0.1 Å, and hollows of different stacking aren't told apart. Wavenumbers are with the slab held still, so by the reduced mass the stretch of a bond to one of its atoms is too low, by up to about half where that atom is much the lighter. The layer is held still too, so the stretch of a heavy atom's bond to one of its light atoms can be several times too low. The layer's copies are spectators, and whatever the equation names is added to them. Every structure has that same count, which stay whole on the slab but are arranged anew, and its energy is taken against the layer alone, as its own search arranged it, which needn't be the lowest way. What is added can squeeze the spectators into the rest of a small cell, which can cost more than on a wide face at this coverage. Only a metal atom that is added, bare or in a complex, may bond to spectators, and not if one of its ligands is their like. Any other bond to one counts as another species, and so as another step. Whether such a layer would form, or last at a process's temperature, isn't tested here. Each reactant and product is at its lowest found, in a cell of its own with the whole layer. But Si2H6* was sought by landing the free molecule, so a lower form may lie behind a barrier. A path may pass through such a form, and the values still count from the given one.", "the_layer_alone_in_rev-vdW-DF2": {"copies_by_their_bonds": {"F to 1 Si and 1 Ti": 11, "F to 1 Si": 9, "F to 2 Ti": 1}, "it_rebuilds_the_face": "It moves atoms of the slab by up to about 1.7 Å."}, "search": "The learned potential PET-MAD began 18 scans and 40 guesses with the bonds half made, tried tops in 112 further arrangements of the spectators, and refined the lowest. DFT tried 1 of its lowest paths, and a lower one may exist. Moves between sites, of the spectators too, are taken to be faster than the step.", "known_errors": ["Against 15 barriers of small molecules on Ru, Rh, Ir and NiAl, derived from measurements (three are those of functionals that match molecular beams, one of them RPBE), the mean absolute error was 0.41 eV (46% of the mean size) in rev-vdW-DF2, 0.50 (55%) in r²SCAN+rVV10, 0.35 (39%) in optB88-vdW and 0.16 (18%) in RPBE. On average rev-vdW-DF2 put the 7 from the gas 0.56 eV (77%) too low, the 5 splittings on the surface 0.29 eV (31%) too low and the 3 recombinations 0.28 eV (22%) too high. In rev-vdW-DF2, 29 differences between them of over 0.2 eV (0.87 on average) were 58% off, and 86% had the right sign. So rev-vdW-DF2 missed our pass mark (0.2 eV and 25%, with differences under 50% off and 85% right in sign). RPBE met it. Trends between faces are barely tested. No measured case had a halogen, a precursor or a large ligand, or was on Mo or a silicide.", "That check is of clean faces. Among spectators only two values were checked, water's binding among O on Ru and CO's barrier to burning among O on Rh (with 0.44 of a layer, against the measured 0.5), and the mean absolute error was 0.18 eV (20% of the mean size) in rev-vdW-DF2, 0.33 (37%) in r²SCAN+rVV10, 0.18 (21%) in optB88-vdW and 0.27 (30%) in RPBE. These are too few for a pass.", "A lower arrangement may exist. A fragment that is no step's reactant has seldom had such a start.", "Of 161 random states and tops on covered faces, a search twice as long from another seed found one lower by over 0.1 eV for 29 (18%), by 1.12 eV at most, and only a higher one for 25. It found one for 1 of the 2 that had none.", "In 14 random cases with no spin in the narrower cells, VASP's r²SCAN+rVV10 gave the saddles' heights over their two ends within 0.008 eV of this program's on average (1.0% of their mean size), and 0.04 eV at worst."], "outcome": "The top is a saddle that was converged on DFT's forces, with a negative curvature along its mode. DFT relaxations from its two sides gave the structures before and after it. Those could stop at 0.05 eV/Å, so either may be a shelf and no true minimum.", "top_above_the_reactants_eV": {"covered": {"r²SCAN+rVV10": 1.48, "optB88-vdW": 1.64, "RPBE": 2.26}, "clean": {"rev-vdW-DF2": 0.05, "r²SCAN+rVV10": 0.05, "optB88-vdW": 0.04, "RPBE": 0.0}}, "top_above_the_free_molecule_eV": {"covered": {"r²SCAN+rVV10": 1.18, "optB88-vdW": 1.19, "RPBE": 2.44, "signs": "agree"}, "clean": {"rev-vdW-DF2": -0.53, "r²SCAN+rVV10": -0.56, "optB88-vdW": -0.48, "RPBE": 0.22}}, "top_above_the_products_eV": {"covered": {"r²SCAN+rVV10": 3.38, "optB88-vdW": 3.15, "RPBE": 4.61}, "clean": {"rev-vdW-DF2": 0.38, "r²SCAN+rVV10": 0.41, "optB88-vdW": 0.38, "RPBE": 0.34}}, "reaction_energy_eV": {"covered": {"r²SCAN+rVV10": -1.9, "optB88-vdW": -1.51, "RPBE": -2.35, "signs": "agree"}, "clean": {"rev-vdW-DF2": -0.33, "r²SCAN+rVV10": -0.36, "optB88-vdW": -0.34, "RPBE": -0.34}}, "rise_of_the_top_from_the_clean_face_eV": {"r²SCAN+rVV10": 1.73, "optB88-vdW": 1.67, "RPBE": 2.22, "signs": "agree"}, "rates": {"about": "By transition-state theory, at kT/h over the highest in free energy of the top and the two sides, with no tunnelling, diffusion or count of equivalent paths. Where two fragments meet, a constant is per site, and is to be multiplied by both coverages. The adsorbate's atoms vibrate harmonically on a rigid slab, with imaginary modes and those under 50 cm⁻¹ raised to that, which understates the entropy of what is loosely bound. They leave out the layer's own vibrations and the entropy of its arrangements.", "°C": [200, 300, 400], "forward": {"rev-vdW-DF2_zero_point_change_to_the_top_eV": -0.04, "rev-vdW-DF2_prefactor_over_the_top_at_300_°C_per_s": "1.3e+11", "log10_rate_constant_per_s": {"rev-vdW-DF2": [-5.3, -2.4, -0.4], "r²SCAN+rVV10": [-4.3, -1.6, 0.3], "optB88-vdW": [-5.9, -3.0, -0.9], "RPBE": [-12.5, -8.4, -5.5], "range": [8.2, 6.8, 5.8], "range_without_RPBE": [1.6, 1.4, 1.2]}}, "backward": {"rev-vdW-DF2_zero_point_change_to_the_top_eV": -0.09, "rev-vdW-DF2_prefactor_over_the_top_at_300_°C_per_s": "4.4e+12", "log10_rate_constant_per_s": {"rev-vdW-DF2": [-19.9, -14.2, -10.1], "r²SCAN+rVV10": [-22.5, -16.3, -11.9], "optB88-vdW": [-20.0, -14.2, -10.2], "RPBE": [-35.5, -27.0, -21.1], "range_without_RPBE": [2.6, 2.1]}}, "from_the_gas": {"about": "Of an ideal gas that is trapped at every collision, and then either leaves or takes this step, on 15 sites a nm². It assumes a free way to where the path begins, which may be a ready hole in the layer, so the real chance may be orders of magnitude lower.", "collisions_per_site_and_s_at_10_Pa": [10000.0, 9300.0, 8600.0], "log10_chance_per_collision_if_the_way_in_is_free": {"rev-vdW-DF2": [-17.6, -15.1, -13.3], "r²SCAN+rVV10": [-16.6, -14.2, -12.6], "optB88-vdW": [-16.8, -14.4, -12.7], "RPBE": [-30.0, -25.4, -22.0], "range": [13.4, 11.2, 9.4], "range_without_RPBE": [1.0, 0.9, 0.7]}}}, "in_rev-vdW-DF2": {"apart": {"Si2H6*": "it lies clear of the slab", "H*": "H to 1 Si", "SiH3SiH2*": "Si to 1 Si"}, "along_the_path": {"before": {"eV_against_the_top_on_the_structures_mesh": -1.37, "parting_Si5–H8_Å": 1.5, "bonded": "it lies clear of the slab"}, "top": {"eV_against_the_top_on_the_structures_mesh": 0.0, "parting_Si5–H8_Å": 2.0, "bonded": "Si to 1 Si; H to 1 Si and 1 Ti"}, "after": {"eV_against_the_top_on_the_structures_mesh": -1.01, "parting_Si5–H8_Å": 3.21, "bonded": "Si to 1 Si; H to 1 Si and 2 Ti"}}, "at_the_top": {"bonds_to_the_slab_Å": {"Si5–Si(s)": [2.71], "H8–Si(s)": [1.61], "H8–Ti(s)": [2.08]}, "own_bonds_Å": {"Si1–H2": 1.49, "Si1–H3": 1.48, "Si1–H4": 1.5, "Si1–Si5": 2.35, "Si5–H6": 1.48, "Si5–H7": 1.49}, "bader_charge_e": -0.14, "bader_charges_e": {"Si1": 2.09, "H2": -0.63, "H3": -0.62, "H4": -0.62, "Si5": 1.43, "H6": -0.6, "H7": -0.6, "H8": -0.58}, "work_function_eV": {"the_layer_alone": 6.3, "with_it": 5.74}, "wavenumbers_cm-1": "889i 85 99 118 124 159 179 348 410 469 496 641 677 721 830 895 911 929 1620 2140 2150 2190 2207 2220", "to_the_nearest_spectators_Å": ["H7–F(l) 2.53", "H3–F(l) 2.55", "H2–F(l) 2.63"], "structure_Å": "Si1 0.00 0.00 2.54; H2 -0.85 -1.21 2.70; H3 -0.84 1.21 2.35; H4 0.86 0.16 3.76; Si5 1.62 -0.46 0.90; H6 2.01 -1.86 1.23; H7 2.77 0.48 1.00; H8 0.47 -0.26 -0.73; Si(s) 1.64 -0.45 -1.81; Ti(s) -0.34 1.07 -2.11; F(l) 4.89 0.18 -0.35; F(l) -0.13 3.53 1.59; F(l) -2.60 -2.01 0.90"}}, "notes": ["Si2H6* is bound differently on the clean face (Si to 1 Si and 1 Ti; H to 1 Si and 1 Ti), so the two faces' values are of unlike states.", "The two faces' tops are bound in unlike ways, so their difference includes a change of path.", "In RPBE the reactant lies above the free molecule at this structure, so barriers and rates from that state mean little there."], "doubts": ["Some of these results are doubtful; see the notes after them."], "notes_on_the_results": {"doubts": ["Si2H6*, with the layer, moves an atom of the slab by about 1.93 Å, so it doesn't simply lie on the face as that was cut.", "On PET-MAD 14 of 112 starts of Si2H6* broke up, so it may split where it reaches the slab, as most of those starts put it in a ready hole in the layer. Its state is only the lowest that stayed whole.", "In rev-vdW-DF2 2 of 5 starts of Si2H6* on the clean face didn't stay as they were. The lowest of those became SiH3SiH2* + H*, 0.02 eV below the given state, which may be short-lived.", "H*, with the layer, moves an atom of the slab by about 2.27 Å, so it doesn't simply lie on the face as that was cut.", "In rev-vdW-DF2 1 of 5 starts of H* didn't stay as they were. The lowest of those moved an atom of the surface by 2.5 Å, 0.01 eV below the given state, which may be short-lived.", "SiH3SiH2*, with the layer, moves an atom of the slab by about 2.25 Å, so it doesn't simply lie on the face as that was cut.", "The top, with the layer, moves an atom of the slab by about 1.77 Å, so it doesn't simply lie on the face as that was cut."]}, "run_times": ["a search for a fragment's layers with the learned potential PET-MAD (102 atoms): 4,499 s on 16 vCPUs (AMD EPYC).", "anneals by molecular dynamics, and relaxations with a learned potential, and not DFT (93 atoms): 82 s on one shared H100.", "relaxations with a learned potential, and not DFT (93 atoms): 4 s on one shared H100.", "rev-vdW-DF2 relaxation of a slab in our DFT code, 5 runs (93 atoms): 66 to 79 s each on 16 vCPUs (AMD EPYC).", "rev-vdW-DF2 single point on a slab in our DFT code, with a search for lower electronic states, 4 runs (93 to 101 atoms): 66 to 503 s each on 16 vCPUs (AMD EPYC, Intel Xeon).", "a search for a fragment's poses with the learned potential PET-MAD (80 atoms): 400 s on 16 vCPUs (AMD EPYC).", "a search for a step's saddles with the learned potential PET-MAD, 2 runs (80 to 101 atoms): 643 to 3,288 s each on 16 vCPUs (AMD EPYC).", "a search for a fragment's poses among spectators with the learned potential PET-MAD (101 atoms): 1,626 s on 16 vCPUs (Intel Xeon).", "rev-vdW-DF2 search for a saddle and its ends in our DFT code, with the learned potential PET-MAD choosing the steps (101 atoms): 597 s on 16 vCPUs (Intel Xeon).", "r²SCAN+rVV10 single point on a slab in our DFT code, with a search for lower electronic states, 2 runs (93 to 101 atoms): 135 to 376 s each on 16 vCPUs (AMD EPYC, Intel Xeon).", "optB88-vdW single point on a slab in our DFT code, with a search for lower electronic states, 2 runs (93 to 101 atoms): 48 to 51 s each on 16 vCPUs (AMD EPYC).", "RPBE single point on a slab in our DFT code, with a search for lower electronic states, 2 runs (93 to 101 atoms): 65 to 82 s each on 16 vCPUs (Intel Xeon).", "rev-vdW-DF2 force constants of an adsorbate by finite differences in our DFT code, 2 runs (101 atoms): 287 to 368 s each on 16 vCPUs (AMD EPYC)."]}